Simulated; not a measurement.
{"formula": "Li4RuPdGa2", "space_group": "P-4m2", "property": "Bader charges", "method": {"name": "r²SCAN, with Bader's analysis of the density", "program": "our DFT code", "known_error": "In our tests on over 100 crystals, our DFT code's and VASP's mean charges of an element differed by 0.01 e in the median, and by about 0.3 e at most, in perchlorates, where our DFT code's match a calculation with all the electrons."}, "notes": ["A Bader charge is not an oxidation state: in a salt it's usually smaller, and in an alloy it also counts how the atoms share the space.", "Our own script averages the atoms' charges, and gives any maximum of the density on a bond between two like atoms of a non-metal or metalloid to those atoms.", "Electrons between the atoms, as in an electride, count as an atom's unless the density has a maximum there."], "structure": {"cell": {"a": 4.225, "c": 6.045}, "sites": [["Li", "1a", 0, 0, 0], ["Li", "1c", 0.5, 0.5, 0.5], ["Li", "2g", 0, 0.5, 0.2562], ["Ru", "1b", 0.5, 0.5, 0], ["Pd", "1d", 0, 0, 0.5], ["Ga", "2g", 0, 0.5, 0.7692]], "relaxed_in": "r²SCAN", "starting_structure": "a calculated one from the Open Quantum Materials Database"}, "values": {"mean_charges_e": {"Li": 0.84, "Ru": -1.37, "Pd": -1.3, "Ga": -0.34}, "mean_basin_volumes_Å3": {"Li": 3.3, "Ru": 27.0, "Pd": 27.1, "Ga": 20.3}}, "ground_state": {"method": "r²SCAN", "program": "our DFT code", "energy_above_hull_meV_per_atom": 6, "magnetic_order": "none"}, "run_times": {"this_property": ["Our DFT code, r²SCAN single point with Bader charges (8 atoms, 810 k-points): 27 s on 4 vCPUs (Intel Xeon)."]}}